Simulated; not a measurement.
{"formula": "ScCu4Ag", "space_group": "F-43m", "property": "optical response and colour of a metal", "method": {"name": "r²SCAN", "program": "dft", "known_error": "In our tests on 21 metals, its reflectance near 633 nm missed the measured one by 4 percentage points in the median, but by 19 to 28 in copper, TiN and AuAl₂, and in an earlier test by 38 in VN."}, "notes": ["The spectrum is that of independent particles, without local fields or spin–orbit coupling. The free electrons' damping isn't calculated, but taken as 0.1 eV. The transitions between bands are smeared by 0.1 eV, and their lifetimes, which would smooth peaks and dips, are left out.", "A reflectance is a flat surface's at normal incidence, and the colour is that of its mirror reflection in daylight. They and ε are means over polarisations. The film is free-standing and has that mean ε, and the sunlight is AM1.5G. The sphere is far smaller than the wavelength, and a value for a range is a mean over photon energy.", "r²SCAN puts the filled d bands of Cu too high, so any transitions from them begin too low, in a true metal by some tenths of an eV.", "The lowest plasmon is taken as the first energy at which ε₁ rises through zero with an ε₂ under 2, or under 5 if that zero is sharp. The strongest peak of energy loss can lie far higher. Over 8 eV ε₁ often grazes zero, so the plasmon can be many eV wide, and another zero could have counted. Its energy hasn't been tested against measurement."], "structure": {"cell": {"a": 6.929}, "sites": [["Sc", "4a", 0, 0, 0], ["Cu", "16e", 0.6246, 0.6246, 0.6246], ["Ag", "4c", 0.25, 0.25, 0.25]], "relaxed_in": "r²SCAN", "starting_structure": "a calculated one from the Alexandria database"}, "values": {"unscreened_plasma_energy_of_free_electrons_eV": 4.22, "lowest_plasmon_eV": 9.75, "interband_onset_eV": null, "reflectance_percent": {"450 nm": 52, "550 nm": 57, "633 nm": 62, "650 nm": 61}, "permittivity_at_633_nm": {"ε1": -7.6, "ε2": 20}, "interband_ε2": {"0.5 eV": 137, "0.75 eV": 40, "1 eV": 14, "1.25 eV": 12, "1.5 eV": 23, "2 eV": 19, "3 eV": 11, "5 eV": 6.7}, "plasmonic_quality_−ε1/ε2_at_633_nm": 0.38, "colour_CIELAB": {"L*": 81, "a*": 2, "b*": 6, "C*": 6}, "sunlight_absorbed_by_an_opaque_piece_percent": 36, "daylight_through_a_10_nm_film_percent": 28, "absorption_of_a_small_sphere_in_water_um2_per_um3": {"400 to 700 nm": 19, "700 to 1350 nm": 6.1}, "mean_interband_ε2_from_800_to_2500_nm": 34}, "ground_state": {"method": "r²SCAN", "program": "dft", "energy_above_hull_meV_per_atom": 0, "magnetic_order": "none"}, "notes_on_the_results": {"notes": ["With the transitions between bands, the lowest plasmon lies at 9.75 eV, where the mean ε₁ rises through zero and ε₂, with the free electrons' part, is 1.6.", "Up to 8 eV, the mean ε₂ of the transitions between bands has local peaks of 24 at 1.6 eV, 8.1 at 5.4 eV and 3.3 at 7.0 eV. It is already over 1 at 0.3 eV, the lowest energy that is looked at, so no onset is given. A clear window, in which it stays under 1 just above the plasmon, is looked for only where the plasmon lies under 5 eV.", "Between 0.5 and 5 eV, a small sphere of it in water absorbs with its most prominent peak at 4.80 eV, where its cross-section for each volume is 81 μm² per μm³ and ε is −1.9 + 5.9i. The sphere's plasmon needs ε₁ near −3.5 and a small ε₂."]}, "run_times": {"this_property": ["r²SCAN single point with independent-particle optics (6 atoms, 9×9×9 k-mesh, 32 empty bands, k·p interpolation between the k-points): 14 min on 4 vCPUs (AMD EPYC)."]}}